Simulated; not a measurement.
{"formula": "V2O5", "space_group": "Pmmn", "property": "point defect", "of": {"defect": "Cl on O's site", "site": ["O", "4e", 0.25, 0.1032, 0.4852]}, "method": {"name": "r²SCAN+rVV10 supercell at one k-point, searched from several starting structures in PBEsol, relaxed in VASP, given its energies by single points in our DFT code, corrected for its size, and set against HSE06's band edges", "program": "VASP 6.6.1 for the supercells' structures, with our DFT code for their energies, our DFT code for the band edges and the permittivity, and pydefect 0.10.1 for the correction", "known_error": "Twenty donors' levels were 0.15 eV from measured ones on average, but the seven deeper than 0.1 eV were 0.4 off and the worst 1.4; formation energies were 0.5 eV off for Schottky and Frenkel pairs, nearly all in halides, and a like calculation of neutral oxygen vacancies was 0.8 eV off. All those tests but the oxygen vacancies' had VASP's energies for the supercells, and not our DFT code's. The cells weren't relaxed again in our DFT code, which would usually change the energies only slightly. A capture's relaxation and emission peak are more sensitive to that."}, "notes": ["Charges from +1 to −1 were calculated, in a supercell of 112 atoms whose images lie 11.0 Å apart. There, at one mean-value k-point, away from Γ, VASP relaxed nine defect structures with PBEsol, and then, with r²SCAN+rVV10, the best at each charge that the defect held. A relaxation stops, often at its first step in the second functional, once it is predicted to gain under 4 meV more in the first or 8 meV in the second, and that gain is counted. One that runs out of steps may have up to 50 meV left. The size correction (after Kumagai and Oba) uses a static permittivity of 5 to 27 by axis. Of three sites it is on the one that is lowest at a charge of +1, by 0.76 and 1.16 eV in PBEsol. Its other charges were started only there, and on another site its levels may differ.", "Only the nearest neighbours are listed, so longer bonds may be left out. In such a compound of V, HSE06's gap may be too wide as well as too narrow, and the levels' depths err with it. The edges' error also passes into the formation energies of charged states, and of those with a shallow or localised carrier.", "The remaining notes are on the crystal's structure and ground state.", "A real form can lie above another if it is made at high pressure or temperature. DFT can also misrank two forms, as r²SCAN puts rutile above anatase, and hcp Co above bcc.", "In our tests on thirteen oxides of pentavalent V, the gap in r²SCAN was from 13% narrower than the measured one to 30% wider, and more often wider."], "caution": "Some of these results are doubtful; see the notes after them.", "values": {"host_band_gap_eV": 3.26, "stable_charges": [1, 0], "further_charges_may_be_stable": true, "transition_levels": [{"charges": "+1/0", "above_valence_band_eV": 2.79, "below_conduction_band_eV": 0.47, "kind": "electron localised at the defect"}], "formation_energy_with_fermi_level_at_valence_band_top_eV": {"+1": -1.02, "0": 1.76}, "formation_energy_with_fermi_level_in_mid_gap_eV": 0.61, "growth_for_these_energies": {"favours_the_defect": "most", "chemical_potentials_from_elements_at_0_K_eV": {"Cl": -1.2, "O": -1.1}, "in_equilibrium_with": ["Cl₂ gas at 1000 K and 1 bar", "solid V₃O₇ from the Materials Project"]}, "unpaired_electrons": {"+1": 0, "0": 1}, "capture_of_a_carrier": {"charge_before": 0, "captures": "hole", "zero_phonon_line_eV": 2.79, "relaxation_energy_eV": 0.5, "mean_phonon_energy_meV": 89, "huang_rhys_factor": 5.6, "classical_barrier_to_nonradiative_capture_eV": 2.65, "emission_peak_if_radiative_eV": 2.29, "emission_width_at_300_K_eV": 0.51}}, "structure": {"origin_choice": 2, "cell": {"a": 3.535, "b": 11.564, "c": 4.222}, "sites": [["V", "4e", 0.25, 0.1018, 0.1118], ["O", "2a", 0.25, 0.25, 1.0064], ["O", "4e", 0.25, 0.1032, 0.4852], ["O", "4e", 0.25, 0.5687, 0.9962]], "relaxed_in": "r²SCAN+rVV10", "starting_structure": "a measured one from the Crystallography Open Database"}, "ground_state": {"method": "r²SCAN+rVV10", "program": "our DFT code", "energy_above_hull_meV_per_atom": 13, "magnetic_order": "none"}, "notes_on_the_results": {"notes": ["Aligned by the mean electrostatic potential, HSE06's valence-band top lies 0.66 eV below r²SCAN+rVV10's, and its conduction-band bottom 0.59 eV above r²SCAN+rVV10's, whose gap is 2.01 eV with the supercell's settings. Unless it is said below, a deep level stays put while those edges move, so its depth changes by that edge's shift.", "The formation energies and levels are from single points in our DFT code with r²SCAN+rVV10, at the same k-point, on the structures that VASP relaxed: the perfect cell's and the defect's at a charge of +1, and also as the trapped electron distorts it. The elements' energies are our DFT code's too, as the chemical potentials are. The structures, the spins, the orbitals that decide which states count and the relaxation that follows a capture are VASP's. So are r²SCAN's own gap and band edges above, and the energy by which the perfect crystal traps a carrier, which therefore compares only roughly with the energies here.", "At the level (+1/0) the electron is localised on a single V (one with 1 Cl and 5 O neighbours). Its energy is taken from the orbital that it fills, in the distorted cell with that orbital empty, since r²SCAN would spread it out, and moves with the conduction-band bottom from r²SCAN to HSE06. It isn't known whether the defect can turn negative, since no starting structure put a second electron into the first one's distortion.", "At a charge of +1, it has 1 V at 2.15 Å, where O had 1 V at 1.58 Å, and lies 0.3 Å off the site. At a charge of 0 the defect has the localised electron. 68% of its orbital is on one V. The V's 5 bonds to O, of 1.70 to 2.07 Å, lengthen by between 0.00 and 0.07 Å, and its bond to Cl, of 2.15 Å, lengthens by 0.01 Å.", "At a charge of 0 the defect can capture a hole from the valence-band top, which frees 2.79 eV. The atoms then move, by 1.1 amu^½ Å in mass-weighted distance, and give 0.50 eV to phonons, so the emission peaks at 2.29 eV. Of that relaxation, 0.22 eV is the correction for the cell's size, mostly for the ions' polarisation beyond it. The motion and its forces are only those within the cell. By the forces that set off that motion, the phonons' mean energy is 89 meV, and so the Huang–Rhys factor is 5.6. That makes the band 0.50 eV wide at half its height in the cold, and 0.51 eV at 300 K. The two states' parabolas cross 2.7 eV up, which is the classical barrier to capture without light. Any error in HSE06's gap passes into these energies. Stiff modes rule the phonons' mean energy, so the Huang–Rhys factor is a lower bound. The hole is taken from its band's edge, though by this method it first traps itself in this crystal, by 0.38 eV, which would lower the zero-phonon line by as much. In our tests in GaN, this method's emission peaks were 0.15 to 0.9 eV too low.", "At a charge of −1 the extra electrons spread widely from each of the search's usual starting structures that settled in PBEsol, whose conduction band lies too low. So three distorted starting structures were relaxed again at a k-point where that band lies 0.09 eV higher. None gave a settled structure with those electrons localised in the gap. A DX centre isn't ruled out.", "Cl₂ and O₂ are taken as no richer than at 1000 K and 1 bar, and all else is at 0 K. With the Fermi level less than 1.02 eV above the valence-band top its energy is below zero, so it would form until it had pushed the Fermi level back.", "The remaining notes are on the crystal's structure and ground state.", "The crystal lies 13 meV per atom above another structure of this formula, one from our own calculations in space group P4/n."]}, "run_times": {"this_property": ["Our DFT code, r²SCAN single point, 2 runs (14 atoms): 7 s (48 k-points) and 10 s (224 k-points) on 4 vCPUs.", "Our DFT code, r²SCAN single point with band energies (14 atoms, 48 k-points, bands at 97 k-points): 6 s on 16 vCPUs (AMD EPYC).", "Our DFT code, r²SCAN single point with band energies, 3 runs (14 atoms): from 6 s (48 k-points, bands at 8 k-points) to 9 s (48 k-points, bands at 31 k-points) on 4 vCPUs (Intel Xeon), summing to 23 s.", "Our DFT code, HSE06 single point with band energies (14 atoms, 64 k-points, bands at 3 k-points): 33 s on 16 vCPUs (AMD EPYC).", "Our DFT code, r²SCAN DFPT Γ-point phonons, permittivity and Born charges with their ground state (14 atoms, 100 k-points, further k-points of its own for the field's response): 23 s on 16 vCPUs (AMD EPYC).", "pydefect, finite-size charge corrections, 12 runs: 2 to 6 s each on 4 vCPUs (AMD EPYC), summing to 41 s.", "Our DFT code, r²SCAN+rVV10 single point, 3 runs (112 atoms, 1 k-point): from 1.9 min (charged cell) to 2.1 min on 4 vCPUs (Intel Xeon), summing to 6.0 min.", "Our DFT code, r²SCAN+rVV10 single point with band energies, 2 runs (14 atoms, 120 k-points): 19 s (bands at 18 k-points) and 22 s (bands at 4 k-points) on 4 vCPUs (Intel Xeon).", "Its runs, timed or not, include those on the perfect crystal, and any on an element, but not those behind its hull of competing phases."]}}